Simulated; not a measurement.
{"formula": "Bi7IrBr12", "space_group": "R-3m", "property": "relaxed structure and formation energy", "method": {"name": "r²SCAN+rVV10", "program": "dft", "known_error": "On crystals of molecules or chains in our tests, it missed measured formation enthalpies by 0.07 eV per atom and volumes by 3% on average. Its competing phases and elements may have used any of our builds. Put on one zero, their energies agreed within 0.13 meV per atom in nine of ten, but about one magnetic run in fifty ended in another state."}, "notes": ["The values with spin–orbit coupling rest on a further run, with no atom moved. All the others leave it out. In our tests on four compounds of Pb, formation energies lay 0.12 eV per atom below measured enthalpies on average without the coupling, and 0.03 below with it.", "The hull is built from a list of measured and predicted phases of these elements, in the same method. Most of those were relaxed by a learned potential and then loosely by DFT, which in a few left the potential's cell as it was.", "In our tests the cohesive energies of 22 transition metals missed by 0.4 eV per atom on average, and a compound carries its elements' errors in proportion.", "Without spin–orbit coupling, which lowers free atoms of Tl, Pb, Bi and Po, the cohesive energy is too high.", "A label such as Bi1 counts that element's sites, in the structure's order.", "Our list of phases has no other structure of this formula, so none was compared.", "Without spin–orbit coupling, the gap in r²SCAN+rVV10 of a compound of Pb, Bi or Po can be far wider than the real one, as it is in PbTe and Bi₂Te₃.", "With spin–orbit coupling a gap in r²SCAN+rVV10 is usually too narrow, so it needn't be nearer the real one than the gap without."], "values": {"formation_energy_eV_per_atom": -0.657, "energy_above_hull_meV_per_atom": 7, "cohesive_energy_eV_per_atom": 2.82, "band_gap_eV": 1.38, "gap_is_direct": false, "least_direct_gap_eV": 1.53, "density_g_per_cm3": 6.5, "volume_Å3_per_atom": 33.38, "magnetic_order": "none", "formation_energy_with_spin_orbit_eV_per_atom": -0.607, "band_gap_with_spin_orbit_eV": 0.84, "least_direct_gap_with_spin_orbit_eV": 0.94, "dimensions_of_bonding": 1, "is_polar": false, "nearest_neighbours_Å": {"Bi–Ir": 2.69, "Bi–Br": 2.88}, "neighbours": {"Bi1": "6 Br at 2.88 Å [BiBr₆ octahedron]", "Bi2": "1 Ir at 2.69 Å and 4 Br (2 at 2.88 and 2 at 3.12 Å) [BiBr₄, all to one side, with angles of 82, 92 and 168°]", "Ir": "6 Bi at 2.69 Å [octahedron]", "Br1": "2 Bi at 2.88 Å (81° apart)", "Br2": "3 Bi (1 at 2.88 and 2 at 3.12 Å)"}, "shortest_distances_of_other_pairs_Å": {"Bi–Bi": 3.73}, "lowest_mixture_of_other_formulas": [{"formula": "BiBr3", "space_group": "C2/m", "share_of_atoms": 0.765, "formation_energy_eV_per_atom": -0.814, "structure_is_from": "the Materials Project"}, {"formula": "Ir3Bi12Br2", "space_group": "Fddd", "share_of_atoms": 0.225, "formation_energy_eV_per_atom": -0.187, "structure_is_by_analogy": true}, {"formula": "Ir", "share_of_atoms": 0.01}], "energy_above_that_mixture_meV_per_atom": 7}, "structure": {"cell": {"a": 14.88, "c": 10.445}, "sites": [["Bi", "3a", 0, 0, 0], ["Bi", "18h", 0.0867, 0.9133, 0.3567], ["Ir", "3b", 0, 0, 0.5], ["Br", "18g", 0.2772, 0, 0.5], ["Br", "18h", 0.0922, 0.9078, 0.8446]], "relaxed_in": "r²SCAN+rVV10", "before_relaxation": {"source": "a calculated one from the Alexandria database", "space_group": "R-3", "cell": {"a": 16.179, "c": 10.708}, "sites": [["Bi", "3a", 0, 0, 0], ["Bi", "18f", 0.0538, 0.1579, 0.3602], ["Ir", "3b", 0, 0, 0.5], ["Br", "18f", 0.052, 0.7714, 0.4968], ["Br", "18f", 0.0557, 0.1658, 0.8419]]}}, "notes_on_the_results": {"notes": ["DFT reaches this structure both by itself and after a learned potential has taken the relaxation's first steps. No distortion of lower symmetry was looked for, except any that an order of spins or orbitals brings, so the crystal may be unstable against one.", "The crystal's relaxation began in space group R-3 with 20 atoms in the primitive cell, and ended within 0.03 Å of the higher symmetry of space group R-3m.", "Through its 6 Br, Bi1 shares edges with 6 Bi. Through its 4 Br, Bi2 shares an edge with 1 Bi, and corners with 4 Bi (Bi–Br–Bi 77 to 81°). That count leaves out Ir.", "The strongest bonds, judged by their lengths, form chains, and the shortest contact between those is Br–Br at 3.77 Å.", "The formation energy is relative to rhombohedral Bi, fcc Ir and solid Br₂.", "No moments survive from a start with parallel spins.", "The band gap is indirect, from the zone-boundary point k = (0, 1, 0.5) to the zone-boundary point k = (0.5, 0.5, 0). The least direct gap lies at a point near k = (0.06, 0.93, 0.22). Here k is in the reciprocal axes of the conventional cell."]}, "run_times": {"relaxation_and_ground_state": ["The learned potential PET-MAD, first guess at the structure, which DFT may not use (20 atoms): 15 s on 4 vCPUs (Intel Xeon).", "r²SCAN+rVV10 single point, 2 runs (20 atoms, 3×3×3 k-mesh, spin-polarised): 16 to 30 s each on 16 vCPUs (Intel Xeon).", "r²SCAN+rVV10 single point (20 atoms, 3×3×3 k-mesh): 14 s on 4 vCPUs (Intel Xeon).", "r²SCAN+rVV10 relaxation, 4 runs (20 atoms): from 10 s (3×3×3 k-mesh, 2 steps) to 42 s (3×3×3 k-mesh, 11 steps) on 16 vCPUs (Intel Xeon), summing to 79 s.", "r²SCAN+rVV10 single point with band energies, 3 runs (20 atoms, 3×3×3 k-mesh): from 16 s (bands at 39 k-points) to 48 s (bands at 68 k-points) on 16 vCPUs (Intel Xeon), summing to 85 s.", "r²SCAN+rVV10+SOC single point with band energies, 2 runs (20 atoms, 3×3×3 k-mesh): 29 s (bands at 11 k-points) and 29 s (with a search for the band edges over many further k-points) on 16 vCPUs (Intel Xeon).", "Together these used 73 vCPU-minutes."]}}